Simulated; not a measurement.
{"formula": "YbMnGe", "space_group": "Pnma", "property": "plasma frequency and Fermi velocity", "method": {"name": "r²SCAN", "program": "The DFT code and BoltzTraP2 26.3.1", "known_error": "In our tests on 28 metals, its plasma frequencies missed the measured ones by 13% in the median and were mostly too high, most of all in the magnets Fe and FeSn, at 1.7 and 2.6 times the measured."}, "notes": ["BoltzTraP2 interpolated the bands from 385 irreducible k-points. The sums over the Fermi surface are at 300 K, without spin–orbit coupling. The plasma frequency is Drude's, unscreened. All electrons are taken to have one mean free path λ, which isn't calculated. Correlations that make electrons heavier are left out.", "These are the figures of the magnetic order that is given, and can change much with that order.", "The remaining notes are on the crystal's structure and ground state.", "r²SCAN binds trivalent Yb too weakly, by about 0.6 eV for each Yb atom beyond its usual error, and divalent YbCl₂ by 0.4, in our tests against measurement. It also puts Yb's filled 4f levels too high, which narrows the gap of a compound of divalent Yb or closes it.", "r²SCAN can give a metal moments that are too large, or that the real one lacks, and can choose the wrong order.", "r²SCAN's large moments on Mn made several metals' volumes over 5% too large in our tests."], "caution": "The crystal's structure or ground state is in some doubt; see the notes after the results.", "structure": {"cell": {"a": 7.136, "b": 4.249, "c": 7.926}, "sites": [["Yb", "4c", 0.0167, 0.25, 0.1854], ["Mn", "4c", 0.14, 0.25, 0.5632], ["Ge", "4c", 0.2755, 0.25, 0.8871]], "relaxed_in": "r²SCAN", "starting_structure": "a measured one from the Crystallography Open Database"}, "values": {"plasma_frequency_eV": 1.04, "rms_fermi_velocity_1e5_m_per_s": 1.26, "resistivity_times_mean_free_path_1e-16_ohm_m2": 63.0, "lowest_plasma_frequency_eV": 0.84, "highest_plasma_frequency_eV": 1.15, "resistivity_times_mean_free_path_along_best_axis_1e-16_ohm_m2": 48.3, "resistivity_times_mean_free_path_along_worst_axis_1e-16_ohm_m2": 89.1}, "ground_state": {"method": "r²SCAN", "program": "dft", "energy_above_hull_meV_per_atom": 0, "magnetic_order": "antiferromagnetic"}, "notes_on_the_results": {"notes": ["The plasma frequency is 1.15 eV along c, 1.11 along b and 0.84 along a, with a root mean square of 1.04. On their own k-mesh, these sums have 0.53 states per eV and atom at the Fermi level.", "The resistivity times λ is 48.3 × 10⁻¹⁶ Ω m² along b, 63.6 along c and 89.1 along a, with a harmonic mean of 63.0.", "The remaining notes are on the crystal's structure and ground state.", "Spin–orbit coupling takes the ground state's density of states at the Fermi level from 0.61 to 2.59 per eV per atom. So large a change may come from a sharp peak, and is then unreliable."]}, "run_times": {"this_property": ["r²SCAN single point with band energies, 5 runs (12 atoms, 400 k-points, spin-polarised): from 57 s (bands at 69 k-points) to 2.8 min (bands at 320 k-points) on 16 vCPUs (AMD EPYC), summing to 8.9 min.", "BoltzTraP2, band interpolation and Boltzmann transport, 3 runs (12 atoms, 64 bands): from 10 s (69 irreducible k-points) to 12 s (385 irreducible k-points) on 4 vCPUs (AMD EPYC), summing to 33 s.", "Together these used 2.4 vCPU-hours."]}}